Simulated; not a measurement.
{"formula": "MnV(PO4)2F2", "space_group": "P-1", "property": "band gap", "method": {"name": "HSE06, without phonons or spin–orbit coupling", "program": "dft", "known_error": "In our tests on 44 magnetic insulators of 3d metals, HSE06 missed the measured gap, mostly an edge of absorption, by 0.7 eV on average, and was usually too wide."}, "notes": ["Whether the gap is direct is judged in the zone of the magnetic cell, which is twice as large as the crystal's primitive cell and folds its bands.", "Excitations within a partly filled d shell can absorb light far below this gap.", "The remaining notes are on the crystal's structure and ground state.", "r²SCAN+U can choose the wrong magnetic order, or give one to a crystal that really has none."], "structure": {"cell": {"a": 5.041, "b": 5.091, "c": 7.235, "alpha": 109.17, "beta": 106.01, "gamma": 93.11}, "sites": [["Mn", "1a", 0, 0, 0], ["V", "1h", 0.5, 0.5, 0.5], ["P", "2i", 0.0772, 0.3747, 0.7471], ["O", "2i", 0.1463, 0.1391, 0.8281], ["O", "2i", 0.156, 0.6645, 0.9146], ["O", "2i", 0.2418, 0.3602, 0.5925], ["O", "2i", 0.2376, 0.6823, 0.3774], ["F", "2i", 0.3843, 0.1936, 0.263]], "relaxed_in": "r²SCAN+U (U = 1.7 eV on Mn and 1 eV on V)", "starting_structure": "a calculated one from the Materials Project"}, "values": {"band_gap_eV": 2.52, "gap_type": "indirect, but nearly direct", "least_direct_gap_eV": 2.53, "sizes_of_the_largest_moments_within_atomic_spheres_μB": {"Mn": 3.33}}, "ground_state": {"method": "r²SCAN+U", "program": "dft", "energy_above_hull_meV_per_atom": 18, "band_gap_eV": 1.5, "magnetic_order": "antiferromagnetic"}, "run_times": {"this_property": ["HSE06 single point with band energies (28 atoms, 24 k-points, bands at 7 k-points, spin-polarised): 1.9 min on 16 vCPUs (AMD EPYC)."]}}